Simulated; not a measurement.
{"formula": "C11H7BF9N3", "space_group": "P2_1", "property": "spin–orbit splittings at the band edges", "method": {"name": "r²SCAN with spin–orbit coupling", "program": "dft", "known_error": "In our tests on 11 semiconductors with no atom heavier than tellurium, r²SCAN's split-off energies were typically 5% under the measured ones (in Carrier and Wei, arXiv:cond-mat/0403409), while its gaps are usually too narrow, and its spin splittings have had only one test against measurement (Sakano et al., arXiv:1205.3005)."}, "notes": ["The bands, and so the gap, were made self-consistent with spin–orbit coupling, with no atom moved.", "Coordinates of k are in the reciprocal axes of the conventional cell.", "The remaining notes are on the crystal's structure and ground state.", "In a crystal of molecules, the gap in r²SCAN+rVV10 was typically 35 to 45% narrower than by G₀W₀ in our tests."], "values": {"r²SCAN_gap_without_the_coupling_eV": 4.15, "r²SCAN_gap_with_the_coupling_eV": 4.15, "valence_top_at": "near k = (0.5, 0.33, 0)", "conduction_bottom_at": "Γ", "valence_spin_splitting_meV": 0, "conduction_spin_splitting_meV": 0, "conduction_spin_splitting_coefficient_α_eV_Å": "under 0.05"}, "structure": {"cell": {"a": 8.043, "b": 7.603, "c": 10.55, "beta": 101.12}, "sites": [["C", "2a", -0.0027, 0, 0.2287], ["C", "2a", 0.0153, 0.6609, 0.8343], ["C", "2a", 0.0527, 0.3109, 0.2297], ["C", "2a", 0.08, 0.9896, 0.3561], ["C", "2a", 0.1325, 0.3007, 0.3579], ["C", "2a", 0.1479, 0.1399, 0.4218], ["C", "2a", 0.3069, 0.0676, 0.7452], ["C", "2a", 0.3462, 0.0158, 0.883], ["C", "2a", 0.4, 0.1913, 0.5869], ["C", "2a", 0.4161, 0.6787, 0.1811], ["C", "2a", 0.4595, 0.5455, 0.0819], ["H", "2a", 0.2781, 0.0993, 0.9401], ["H", "2a", 0.2982, 0.65, 0.2131], ["H", "2a", 0.3109, 0.8797, 0.8961], ["H", "2a", 0.4145, 0.8151, 0.1487], ["H", "2a", 0.3943, 0.4219, 0.0913], ["H", "2a", 0.421, 0.5926, -0.0166], ["H", "2a", 0.4743, 0.255, 0.5257], ["B", "2a", 0.503, 0.6334, 0.7243], ["N", "2a", 0.182, 0.0496, 0.6472], ["N", "2a", 0.2436, 0.1284, 0.5481], ["N", "2a", 0.4399, 0.1558, 0.7117], ["F", "2a", 0.0419, 0.4638, 0.1673], ["F", "2a", 0.0678, 0.3566, 0.8343], ["F", "2a", 0.0929, 0.6713, 0.9573], ["F", "2a", 0.1004, 0.8336, 0.4138], ["F", "2a", 0.1978, 0.4452, 0.4186], ["F", "2a", 0.346, 0.5969, 0.7557], ["F", "2a", 0.3709, 0.1309, 0.1637], ["F", "2a", 0.4588, 0.0063, 0.3624], ["F", "2a", 0.5005, 0.7997, 0.6654]], "relaxed_in": "r²SCAN+rVV10", "starting_structure": "a measured one from the Crystallography Open Database"}, "ground_state": {"method": "r²SCAN+rVV10", "program": "dft", "energy_above_hull_meV_per_atom": 293, "magnetic_order": "none"}, "notes_on_the_results": {"notes": ["Without the coupling, neither edge is a threefold level that lies clear of the other bands, so no split-off energy is given.", "Spins at the valence edge: the band's two branches lie within 1 meV of each other. The edge lies 0.138 Å⁻¹ from the zone-boundary point k = (0.5, 0.5, 0), where time reversal makes them meet, and 11 meV higher than the band there. That is more than the splitting, so the edge has been moved by something else, and no linear coefficient describes it.", "Spins at the conduction edge: the band's two branches lie within 1 meV of each other. Near Γ they have no splitting that is linear in k, or one with a coefficient under 0.05 eV Å.", "The remaining notes are on the crystal's structure and ground state.", "Its volume ends 5% smaller than in the measured structure from which it began. The calculation leaves out thermal and zero-point expansion."]}, "run_times": {"this_property": ["r²SCAN single point, 2 runs (62 atoms): 15 s (18 k-points) and 16 s (60 k-points) on 16 vCPUs.", "r²SCAN single point with band energies, 2 runs (62 atoms, 18 k-points): 12 s (bands at 20 k-points) and 43 s (bands at 45 k-points) on 16 vCPUs.", "r²SCAN+SOC single point with band energies (62 atoms, 18 k-points, with a search for the band edges over many further k-points): 2.0 min on 16 vCPUs (AMD EPYC).", "Together these used 55 vCPU-minutes."]}}